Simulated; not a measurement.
{"material": "amorphous Si₉₂H₈ at 2.414 g/cm³", "nominal_atomic_percent": {"H": 8.0, "Si": 92.0}, "how_its_cells_were_made": "Learned potentials (NEPs) cooled 6 melts of about 105 atoms (starting temperature 1900 to 2100 K) at 4.1 to 17 K/ps, at the stated density. Of several coolings of each, the amorphous one of lowest energy was annealed by the learned potential PET-MAD. The amorphous ones were 3 from NEP89 and 3 from the NEP fitted to PBEsol. VASP, in r²SCAN+rVV10 without spin, then relaxed each glass's atoms at 0 K. Springs hindered gas molecules from forming while it was hot. The density is an input. So fast a quench leaves far more dangling bonds than a real film has, and the composition may really crystallise or unmix.", "cell": "Number 1 of 6. One cell's values scatter about the glass's.", "atoms_in_the_cell": {"H": 8, "Si": 96}, "structure": {"method": "A learned potential's quench, last relaxed in r²SCAN+rVV10 by our DFT code.", "cubic_cell_side_angstrom": 12.298, "positions_angstrom": {"H": [[12.03, 9.12, 10.33], [9.82, 3.76, 1.33], [11.44, 11.47, 10.73], [11.02, 8.87, 8.19], [1.39, 11.56, 7.95], [2.21, 1.2, 6.93], [10.55, 9.08, 3.5], [10.27, 9.94, 12.05]], "Si": [[9.48, 1.27, 5.14], [5.74, 0.93, 1.84], [11.27, 11.54, 2.03], [4.53, 9.4, 0.52], [3.84, 10.15, 3.84], [10.18, 9.39, 4.91], [11.89, 10.67, 5.79], [11.13, 5.53, 8.59], [8.63, 6.3, 2.85], [1.92, 4.72, 1.64], [10.52, 6.2, 11.96], [8.01, 10.07, 7.81], [11.57, 2.95, 3.22], [6.97, 2.89, 2.45], [6.54, 6.24, 3.82], [3.73, 3.72, 7.32], [0.95, 11.55, 0.87], [2.22, 0.7, 3.83], [7.55, 4.35, 9.26], [7.56, 11.8, 1.24], [5.03, 8.21, 9.12], [9.26, 10.85, 9.69], [9.77, 5.62, 4.8], [11.8, 5.15, 3.88], [8.88, 6.13, 8.83], [3.11, 4.71, 11.94], [9.77, 1.81, 11.5], [9.07, 5.01, 0.99], [2.0, 10.01, 2.43], [2.85, 8.03, 1.31], [1.51, 8.08, 11.75], [10.72, 9.09, 9.63], [2.44, 0.33, 8.14], [3.69, 4.87, 3.17], [0.13, 6.94, 7.12], [4.31, 6.06, 7.96], [3.91, 1.03, 0.31], [5.71, 4.04, 4.04], [4.53, 0.07, 3.74], [11.9, 7.71, 0.68], [4.52, 2.77, 9.29], [7.76, 12.21, 6.07], [11.92, 2.77, 11.4], [3.28, 9.55, 6.3], [9.79, 0.76, 9.4], [2.84, 8.91, 8.65], [0.6, 11.7, 10.92], [3.88, 11.22, 11.58], [6.75, 7.86, 5.53], [0.7, 2.03, 4.91], [5.23, 5.67, 12.16], [1.53, 8.06, 3.77], [9.56, 3.55, 5.97], [9.3, 2.16, 3.0], [7.42, 10.08, 2.82], [5.8, 11.46, 10.36], [7.9, 1.14, 8.1], [11.7, 1.46, 8.35], [4.77, 6.72, 2.12], [5.41, 9.02, 2.59], [7.67, 10.71, 11.46], [9.3, 7.51, 10.57], [0.53, 6.5, 2.36], [11.51, 3.59, 7.44], [5.53, 7.86, 11.36], [10.59, 9.51, 1.17], [0.52, 11.3, 3.78], [2.1, 10.03, 10.52], [1.18, 1.45, 10.02], [7.6, 3.26, 7.22], [1.73, 6.04, 10.66], [7.69, 2.79, 11.02], [5.81, 10.27, 8.41], [1.45, 3.55, 6.52], [6.98, 4.16, 0.45], [7.68, 8.42, 11.93], [5.55, 2.92, 6.06], [2.12, 6.72, 8.5], [4.28, 11.51, 7.19], [0.53, 2.88, 1.27], [5.53, 0.58, 5.75], [10.24, 7.44, 6.13], [1.04, 8.9, 6.05], [5.39, 4.93, 9.73], [2.01, 1.15, 1.6], [11.54, 0.63, 6.16], [6.29, 1.33, 9.76], [8.64, 8.42, 1.82], [4.53, 7.54, 6.15], [11.96, 4.97, 10.67], [9.58, 0.67, 1.27], [1.12, 5.57, 5.53], [3.09, 2.54, 11.03], [7.94, 9.99, 5.08], [3.07, 6.55, 4.63], [8.26, 7.72, 7.28]]}}, "density": {"method": "It's an input.", "g_per_cm3": 2.41}, "pressure": {"method": "The static pressure at that density, in r²SCAN+rVV10 by our DFT code.", "known_error": "It was within 1.5 GPa of VASP's in 19 films. It depends on the quench, and isn't a prediction of a deposited film's stress.", "gpa": 4.0}, "thermal_conductivity": {"method": "Calculated by the harmonic theory of Allen and Feldman, in r²SCAN+rVV10 without spin, by our plane-wave PAW DFT code. That relaxed the cell's atoms again at its volume, to 0.003 eV/Å, and found its force constants by perturbation theory, at 500 eV and the k-point (¼, ¼, ¼). They were interpolated to 4×4×4 wavevectors. The long-ranged forces of the Born charges are left out in this cell, where the filled and empty levels at that k-point, which may be a defect's, lie within 0.5 eV, and the levels there are smeared by 0.05 eV. A mode's diffusivity sums its couplings to the others by the heat flux, and we gave that sum's delta function a Gaussian's standard deviation of 1.1 meV, which is four spacings of the lower half of the modes. The modes have Bose–Einstein statistics, and the structure is frozen at every temperature. Anharmonicity, the long free paths of sound waves, any electrons' heat and a film's interfaces are left out.", "known_error": "It failed its check, and can read far too low. For 17 films of silicon nitride, silicon and carbon at room temperature, it gave a median 0.7 of the measured value, and 0.4 to 1.0 for eight in ten. It told them apart no better than one constant does. Hydrogenated silicon came out at a third of the measured value, and a bulk diamond-like carbon at under a tenth. Three carbon films read 0.8 to 1.5 at room temperature, and 0.4 to 0.9 at 100 K.", "cautions": ["Some of these results are doubtful; see the notes after them."], "at_300_k_w_per_m_k": 0.717, "along_x_y_and_z_at_300_k_w_per_m_k": [0.749, 0.715, 0.687], "by_temperature_w_per_m_k": {"100 K": 0.434, "150 K": 0.567, "200 K": 0.643, "250 K": 0.689, "300 K": 0.717, "400 K": 0.749, "500 K": 0.765, "600 K": 0.774}, "notes_on_the_results": {"cautions": ["In this cell, halving or doubling the Gaussian changes the value at 100 K by 12%."]}}, "run_times": ["r²SCAN+rVV10 relaxation, perturbation theory and Allen–Feldman sums in our DFT code (104 atoms): 646 s on 16 vCPUs (AMD EPYC)."]}